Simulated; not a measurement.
{"step": "Al(iPr-amd)Cl2* → AlCl2* + iPr-amd*", "abbreviations": {"iPr-amd": "N,N'-diisopropylacetamidinate, C8H17N2"}, "face": "NiAl(110)", "about": "Part of a network of reactions for the thermal atomic layer deposition of NiAl on itself. The slab was cut from the crystal at rev-vdW-DF2's lattice (a = 2.881 Å), and is 6.2 Å thick, with its lowest 50% of atoms held and Al and Ni outermost. In rev-vdW-DF2 it had the lowest surface energy of 8 endings of 5 low-index faces that aren't polar, each in its smallest cell, at chemical potentials midway between those of the film's equilibria with its two neighbouring solids. In rev-vdW-DF2's tests of this slab with Cl, CO and an adatom, a finer k-mesh than the energies' moved an energy of adsorption by up to 0.02 eV (1.2%), a wider cell (where the site was the same) by 0.01 eV (1.1%), and more held layers by 0.04 eV (2.9%), where the percentages are of those energies' mean size.", "method": "Plane-wave PAW DFT in our DFT code. rev-vdW-DF2 made the structures and vibrations, from starts that learned potentials proposed, and r²SCAN+rVV10, optB88-vdW and RPBE are single points on those structures. optB88-vdW is close kin to rev-vdW-DF2, so their agreement shows little, and RPBE has no dispersion, so it binds large fragments too weakly. A star marks what is adsorbed. Each fragment is alone in its cell on a clean face, where a film that grows is crowded and rough. Energies are electronic, with no zero-point energy unless they say so. The slab is Al56Ni56, with its lowest 56 atoms held, in a cell of 1.64 nm² by 25 Å, with a dipole correction. Its k-mesh is 2×2 shifted for structures and 3×3 for energies, which are extrapolated from a Gaussian smearing of 0.2 eV. Each energy had a search for lower electronic states. rev-vdW-DF2's also tested for a magnet, and the other methods have spin only where it found one. Wavenumbers are with the slab held still, so by the reduced mass the stretch of a bond to one of its atoms is too low, by up to about half where that atom is much the lighter. Reactants and products are each at their lowest found, and apart, from runs that aren't among those timed here. Free molecules and solids were relaxed in rev-vdW-DF2 too, in cells and meshes of their own, and each method has one cutoff for them and the slab. Atoms count as bonded within 1.22 times the sum of their covalent radii plus 0.1 Å, and hollows of different stacking aren't told apart.", "search": "The learned potential PET-MAD began 32 scans, and refined the lowest, which it also tried at 24 other places. Another learned potential climbed from 32 copies of the lowest tops. DFT tried 4 of the lowest paths, and a lower one may exist. Moves between sites and conformers are taken to be faster than the step. One calculator jumped between all these structures, which is the likely cause of any warning on its trajectory's energy.", "known_errors": ["Against 15 barriers of small molecules on Ru, Rh, Ir and NiAl, derived from measurements (three are those of functionals that match molecular beams, one of them RPBE), the mean absolute error was 0.41 eV (46% of the mean size) in rev-vdW-DF2, 0.50 (55%) in r²SCAN+rVV10, 0.35 (39%) in optB88-vdW and 0.16 (18%) in RPBE. On average rev-vdW-DF2 put the 7 from the gas 0.56 eV (77%) too low, the 5 splittings on the surface 0.29 eV (31%) too low and the 3 recombinations 0.28 eV (22%) too high. In rev-vdW-DF2, 29 differences between them of over 0.2 eV (0.87 on average) were 58% off, and 86% had the right sign. So rev-vdW-DF2 missed our pass mark (0.2 eV and 25%, with differences under 50% off and 85% right in sign). RPBE met it. Trends between faces are barely tested. No measured case had a halogen, a precursor or a large ligand, or was on Mo or a silicide.", "In all 26 whole reactions that were checked against tabulated enthalpies (of metal halides, carbonyls and RuO₄), all four methods put the way from the gaseous precursor to the film too far uphill, by a mean 1.6 to 1.9 eV a molecule (47% to 57% of the mean size). Their spread doesn't show this error, and how it's shared among the steps is unknown.", "A random 162 steps were searched again on PET-MAD alone, about three times as hard and from another seed. In rev-vdW-DF2 its top was over 0.1 eV lower (about 14% of a typical barrier) in 24, and that much higher in 11. Only 10 of the lower ones were converged saddles that lead to the products, and those were at most 0.5 eV lower.", "As a test of the program alone, VASP made r²SCAN+rVV10 single points on the same structures for 1099 steps of smaller fragments without spin. Its barriers differed from our DFT code's by a mean 0.004 eV (0.6% of their mean size), and by at most 0.03."], "outcome": "The top is a saddle that was converged on DFT's forces, with a negative curvature along its mode. DFT relaxations from its two sides gave the structures before and after it. Those could stop at 0.05 eV/Å, so either may be a shelf and no true minimum.", "top_above_the_reactants_eV": {"rev-vdW-DF2": 0.46, "r²SCAN+rVV10": 0.47, "optB88-vdW": 0.47, "RPBE": 0.63, "range": "0.17 eV, 33% of their mean size (0.01 eV without RPBE)"}, "top_above_the_free_molecule_eV": {"rev-vdW-DF2": -0.73, "r²SCAN+rVV10": -0.78, "optB88-vdW": -0.87, "RPBE": 1.45, "range": "2.32 eV, 242% of their mean size (0.14 eV without RPBE)", "signs": "differ, but only by RPBE's"}, "reaction_energy_eV": {"rev-vdW-DF2": 0.17, "r²SCAN+rVV10": 0.09, "optB88-vdW": 0.24, "RPBE": 0.15, "range": "0.15 eV, 92% of their mean size (0.15 eV without RPBE)", "signs": "agree"}, "rates": {"about": "By transition-state theory, at kT/h over the highest in free energy of the top and the two sides, with no tunnelling, diffusion or count of equivalent paths. Where two fragments meet, a constant is per site, and is to be multiplied by both coverages. The adsorbate's atoms vibrate harmonically on a rigid slab, with imaginary modes and those under 50 cm⁻¹ raised to that, which understates the entropy of what is loosely bound.", "°C": [200, 300, 400], "forward": {"rev-vdW-DF2_zero_point_change_to_the_top_eV": -0.05, "rev-vdW-DF2_prefactor_over_the_top_at_300_°C_per_s": "5.7e+12", "log10_rate_constant_per_s": {"rev-vdW-DF2": [8.4, 9.2, 9.8], "r²SCAN+rVV10": [8.3, 9.1, 9.7], "optB88-vdW": [8.3, 9.1, 9.7], "RPBE": [6.5, 7.6, 8.4], "range": [1.9, 1.6, 1.4], "range_without_RPBE": [0.1, 0.1, 0.1]}}, "backward": {"rev-vdW-DF2_zero_point_change_to_the_top_eV": 0.01, "rev-vdW-DF2_prefactor_over_the_top_at_300_°C_per_s": "7.3e+11", "log10_rate_constant_per_s": {"rev-vdW-DF2": [8.7, 9.3, 9.6], "r²SCAN+rVV10": [7.8, 8.5, 9.0], "optB88-vdW": [9.4, 9.8, 10.1], "RPBE": [6.7, 7.6, 8.2], "range": [2.7, 2.2, 1.9], "range_without_RPBE": [1.6, 1.3, 1.1]}}, "from_the_gas": {"about": "Of an ideal gas that is trapped at every collision, and then either leaves or takes this step, on 15 sites a nm².", "collisions_per_site_and_s_at_10_Pa": [5200.0, 4700.0, 4400.0], "log10_chance_per_collision": {"rev-vdW-DF2": [-0.1, -0.9, -1.7], "r²SCAN+rVV10": [0.0, -0.5, -1.3], "optB88-vdW": [0.0, -0.1, -0.7], "RPBE": [-22.8, -20.0, -18.0], "range": [22.8, 19.9, 17.3], "range_without_RPBE": [0.1, 0.8, 1.0]}}}, "in_rev-vdW-DF2": {"apart": {"Al(iPr-amd)Cl2*": "Al to 3 Al and 1 Ni; N to 1 Al; Cl to 1 Al (×2)", "AlCl2*": "Al to 2 Al and 2 Ni; Cl to 1 Al", "iPr-amd*": "N to 1 Al (×2)"}, "along_the_path": {"before": {"eV_against_the_top_on_the_structures_mesh": -0.21, "parting_Al1–N7_Å": 2.07, "bonded": "Al to 2 Al and 1 Ni; N to 1 Al (×2); Cl to 1 Al"}, "top": {"eV_against_the_top_on_the_structures_mesh": 0.0, "parting_Al1–N7_Å": 2.9, "bonded": "Al to 2 Al and 1 Ni; N to 1 Al (×2)"}, "after": {"eV_against_the_top_on_the_structures_mesh": -0.12, "parting_Al1–N7_Å": 3.88, "bonded": "Al to 1 Al and 1 Ni; N to 1 Al (×2)"}}, "at_the_top": {"bonds_to_the_slab_Å": {"Al1–Ni(s)": [2.27], "Al1–Al(s)": [3.08, 3.15], "N7–Al(s)": [1.98], "N18–Al(s)": [2.01]}, "own_bonds_Å": {"C2–C6": 1.51, "C6–N7": 1.37, "N7–C8": 1.51, "C8–C10": 1.52, "C8–C14": 1.53, "C6–N18": 1.32, "N18–C19": 1.49, "C19–C21": 1.53, "C19–C25": 1.53, "Al1–Cl29": 2.19, "Al1–Cl30": 2.14}, "bader_charge_e": -0.54, "bader_charges_e": {"Al1": 2.01, "C2": 0.01, "C6": 1.0, "N7": -1.34, "C8": 0.28, "C10": 0.02, "C14": 0.01, "N18": -1.33, "C19": 0.3, "C21": 0.01, "C25": 0.02, "Cl29": -0.82, "Cl30": -0.81}, "work_function_eV": {"clean": 4.87, "with_it": 4.39}, "d_band_centre_of_the_bonded_atoms_when_clean_eV": -1.54, "largest_move_of_a_slab_atom_Å": 0.26, "wavenumbers_cm-1": "77i 31 33 45 64 81 88 98 103 108 120 137 144 150 179 187 200 211 215 226 244 253 271 319 334 371 399 418 425 439 482 488 565 581 702 757 795 866 894 901 903 931 934 979 1007 1014 1098 1111 1120 1129 1146 1161 1266 1274 1289 1342 1348 1350 1355 1369 1372 1378 1417 1420 1425 1428 1436 1440 1444 1446 1454 1457 1502 2631 2714 2923 2933 2947 2953 2966 2989 2997 3007 3008 3009 3014 3026 3041 3045 3104", "structure_Å": "Al1 0.00 0.00 2.08; C2 3.17 -0.07 4.36; H3 2.45 0.74 4.56; H4 2.75 -0.99 4.76; H5 4.10 0.16 4.89; C6 3.36 -0.17 2.87; N7 2.66 -1.14 2.19; C8 2.74 -2.54 2.75; H9 2.66 -3.16 1.82; C10 1.60 -3.03 3.62; H11 1.49 -2.48 4.57; H12 0.64 -2.97 3.10; H13 1.78 -4.09 3.87; C14 4.12 -2.87 3.31; H15 4.92 -2.49 2.66; H16 4.28 -2.48 4.33; H17 4.24 -3.97 3.37; N18 4.11 0.69 2.20; C19 4.81 1.84 2.84; H20 5.11 2.46 1.96; C21 6.12 1.41 3.50; H22 6.72 2.29 3.75; H23 5.96 0.84 4.43; H24 6.71 0.77 2.82; C25 3.98 2.80 3.69; H26 3.01 3.00 3.23; H27 4.53 3.76 3.74; H28 3.82 2.46 4.72; Cl29 0.47 1.94 2.97; Cl30 -1.16 -1.01 3.57; Al(s) -0.05 2.28 0.01; Al(s) 2.31 -1.10 0.24; Ni(s) -0.03 -0.24 -0.18; Al(s) 4.62 0.57 0.26"}}, "notes": ["Whatever has over nine atoms other than H is in a wider cell than the rest. Each energy is taken against its own cell's clean slab.", "In RPBE the reactant lies above the free molecule at this structure, so that method's rates here mean little.", "No barrier was sought between the gas and its adsorbed state."], "run_times": ["a search for a fragment's poses with the learned potential PET-MAD (142 atoms): 1,604 s on 16 vCPUs (Intel Xeon).", "a search for a step's saddles with the learned potential PET-MAD (142 atoms): 2,547 s on 16 vCPUs (Intel Xeon).", "rev-vdW-DF2 search for a saddle and its ends in our DFT code, with the learned potential PET-MAD choosing the steps, 2 runs (142 atoms): 648 to 3,844 s each on 16 vCPUs (AMD EPYC, Intel Xeon).", "rev-vdW-DF2 relaxation of a slab in our DFT code (112 atoms): 39 s on 16 vCPUs (AMD EPYC).", "rev-vdW-DF2 single point on a slab in our DFT code, with a search for lower electronic states, 3 runs (112 to 142 atoms): 30 to 366 s each on 16 vCPUs (AMD EPYC).", "r²SCAN+rVV10 single point on a slab in our DFT code, with a search for lower electronic states, 2 runs (112 to 142 atoms): 181 to 401 s each on 16 vCPUs (AMD EPYC, Intel Xeon).", "optB88-vdW single point on a slab in our DFT code, with a search for lower electronic states, 2 runs (112 to 142 atoms): 49 to 98 s each on 16 vCPUs (AMD EPYC).", "RPBE single point on a slab in our DFT code, with a search for lower electronic states, 2 runs (112 to 142 atoms): 39 to 71 s each on 16 vCPUs (AMD EPYC).", "searches for saddles and their ends with a learned potential, and not DFT (142 atoms): 22 s on one shared H100.", "rev-vdW-DF2 force constants of an adsorbate by finite differences in our DFT code, 5 runs (142 atoms): 883 to 3,173 s each on 16 vCPUs (AMD EPYC, Intel Xeon)."]}